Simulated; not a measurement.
{"formula": "Y2Zn5Ga", "space_group": "Cmcm", "property": "relaxed structure and formation energy", "method": {"name": "r²SCAN", "program": "dft", "known_error": "On alloys and other crystals with few anions or none in our tests, it missed measured formation enthalpies by 0.05 eV per atom and volumes by 1.5% on average. Its competing phases and elements may have used any of our builds. Put on one zero, their energies agreed within 0.13 meV per atom in nine of ten, but about one magnetic run in fifty ended in another state."}, "notes": ["A learned potential took the relaxation's first steps, and DFT finished it. No distortion of lower symmetry was looked for, except any that an order of spins or orbitals brings, so the crystal may be unstable against one.", "The hull is built from a list of measured and predicted phases of these elements, in the same method. Most of those were relaxed by a learned potential and then loosely by DFT, which in a few left the potential's cell as it was.", "In our tests the cohesive energies of 22 transition metals missed by 0.4 eV per atom on average, and a compound carries its elements' errors in proportion.", "The states at the Fermi level are averaged over about 0.1 eV.", "A label such as Y1 counts that element's sites, in the structure's order.", "The formation energy is relative to hcp Y (ferromagnetic in r²SCAN, unlike the real metal; the moments lower that metal by about 40 meV per Y atom), hcp Zn and α-Ga.", "Our list of phases has no other structure of this formula, so none was compared."], "structure": {"cell": {"a": 4.281, "b": 15.768, "c": 8.767}, "sites": [["Y", "4a", 0, 0, 0], ["Y", "4c", 0, 0.1998, 0.25], ["Zn", "4c", 0, 0.399, 0.25], ["Zn", "8f", 0, 0.1875, 0.6074], ["Zn", "8f", 0, 0.351, 0.5215], ["Ga", "4c", 0, 0.5545, 0.25]], "relaxed_in": "r²SCAN", "before_relaxation": {"source": "a calculated one from the Alexandria database", "space_group": "Cmcm", "cell": {"a": 4.326, "b": 15.932, "c": 8.826}, "sites": [["Y", "4a", 0, 0, 0], ["Y", "4c", 0, 0.1994, 0.25], ["Zn", "4c", 0, 0.3989, 0.25], ["Zn", "8f", 0, 0.1881, 0.6067], ["Zn", "8f", 0, 0.3512, 0.5232], ["Ga", "4c", 0, 0.5535, 0.25]]}}, "values": {"formation_energy_eV_per_atom": -0.477, "energy_above_hull_meV_per_atom": 9, "cohesive_energy_eV_per_atom": 2.78, "band_gap_eV": 0.0, "states_at_fermi_level_per_eV_per_atom": 0.45, "unenhanced_sommerfeld_coefficient_mJ_per_K2_per_mol_of_atoms": 1.07, "density_g_per_cm3": 6.45, "volume_Å3_per_atom": 18.49, "magnetic_order": "none", "dimensions_of_bonding": 3, "is_polar": false, "nearest_neighbours_Å": {"Zn–Ga": 2.45, "Zn–Zn": 2.5, "Y–Zn": 3.04}, "neighbours": {"Y1": "10 Zn (2 at 3.10, 4 at 3.18 and 4 at 3.45 Å) and 4 Ga at 3.18 Å", "Y2": "13 Zn at 3.04 to 3.37 Å and 2 Ga at 3.13 Å", "Zn1": "1 Ga at 2.45 Å, 6 Zn (2 at 2.50 and 4 at 2.83 Å) and 5 Y (1 at 3.14 and 4 at 3.45 Å)", "Zn2": "6 Zn (3 at 2.50, 1 at 2.69 and 2 at 2.83 Å) and 4 Y (2 at 3.05, 1 at 3.10 and 1 at 3.14 Å)", "Zn3": "4 Zn (3 at 2.50 and 1 at 2.69 Å), 1 Ga at 2.50 Å and 5 Y (2 at 3.04, 2 at 3.18 and 1 at 3.37 Å)", "Ga": "3 Zn (1 at 2.45 and 2 at 2.50 Å) and 6 Y (2 at 3.13 and 4 at 3.18 Å)"}, "shortest_distances_of_other_pairs_Å": {"Y–Y": 3.84}, "lowest_mixture_of_other_formulas": [{"formula": "Y3Zn11", "space_group": "Immm", "share_of_atoms": 0.438, "formation_energy_eV_per_atom": -0.381, "structure_is_from": "the Materials Project"}, {"formula": "YZnGa", "space_group": "P6_3mc", "share_of_atoms": 0.375, "formation_energy_eV_per_atom": -0.677, "structure_is_by_analogy": true}, {"formula": "YZn5", "space_group": "P6/mmm", "share_of_atoms": 0.188, "formation_energy_eV_per_atom": -0.345, "structure_is_from": "the Materials Project"}], "energy_above_that_mixture_meV_per_atom": 9}, "notes_on_the_results": {"notes": ["The relaxed crystal is itself among the listed phases, one from Alexandria.", "No lower state came from starting with parallel or opposed spins."]}, "run_times": {"relaxation_and_ground_state": ["The learned potential PET-MAD, first guess at the structure, which DFT may not use (16 atoms): 17 s on 4 vCPUs (AMD EPYC).", "r²SCAN single point, 3 runs (16 atoms): from 17 s (108 k-points, light settings) to 25 s (40 k-points, spin-polarised) on 4 vCPUs (AMD EPYC), summing to 63 s.", "r²SCAN single point, 9 runs: from 9 s (16 atoms, 108 k-points, spin-polarised, light settings) to 23 s (32 atoms, 72 k-points, spin-polarised, light settings) on 16 vCPUs (AMD EPYC), summing to 2.3 min.", "r²SCAN relaxation (16 atoms, 144 k-points, 5 steps): 17 s on 16 vCPUs (AMD EPYC).", "r²SCAN single point with band energies (16 atoms, 160 k-points, bands at 166 k-points): 21 s on 16 vCPUs (AMD EPYC).", "Together these used 52 vCPU-minutes."]}}